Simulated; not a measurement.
{"formula": "PdSnSe", "space_group": "Pca2_1", "property": "Mössbauer parameters", "of": {"nucleus": "119Sn"}, "method": {"name": "r²SCAN", "program": "dft", "known_error": "In our tests its isomer shifts missed 27 measured ones by 0.12 mm/s on average, and its splittings were typically a quarter off, and too large for tin(II)."}, "notes": ["The parameters are for atoms at rest. Velocities are for the γ ray of 23.87 keV. The splitting has the sign of eQVzz, for the excited level's tabulated quadrupole moment Q of −132 mb (Stone, IAEA, INDC(NDS)-0833, 2021).", "The isomer shift is against CaSnO₃ or SnO₂, from the density at the nucleus by a straight line that is fitted to the measured shifts of 27 sites. How well it ranks similar crystals hasn't been tested.", "Spin–orbit coupling is left out, which can move the gradients at and beside Sn. In our tests it moved some heavy elements' by next to nothing, and Bi's in Bi₂Se₃ by over half."], "caution": "The crystal's structure or ground state is in some doubt; see the notes after the results.", "structure": {"cell": {"a": 6.337, "b": 6.347, "c": 6.303}, "sites": [["Pd", "4a", 0.0003, 0.2438, 0], ["Sn", "4a", 0.118, 0.6292, 0.1172], ["Se", "4a", 0.1255, 0.1298, 0.3757]], "relaxed_in": "r²SCAN", "starting_structure": "a calculated one from the Alexandria database"}, "values": {"sites": {"Sn": {"isomer_shift_mm_per_s": 2.17, "quadrupole_splitting_mm_per_s": -1.1, "Vzz_1e21_V_per_m2": 13.2, "asymmetry": 0.27, "Vzz_axis": "towards a neighbouring Se"}}}, "ground_state": {"method": "r²SCAN", "program": "dft", "energy_above_hull_meV_per_atom": 0, "magnetic_order": "none"}, "notes_on_the_results": {"notes": ["By Löwdin's projections, Sn's valence shell holds 1.50 s and 2.29 p electrons, of which the p orbital along the axis of Vzz holds 0.63 electrons, and the two across it 0.83 each on average. These counts move charge from anions to cations, so they compare only between sites with like neighbours, and to about 0.03 electron. In our tests an imbalance of under 0.2 electron followed the gradient poorly. In a few test crystals an s electron was worth about +3.6 mm/s of shift, and a p electron −0.4.", "The remaining notes are on the crystal's structure and ground state.", "The ground state's bands, in r²SCAN, touch or overlap only slightly, and that functional can close a real gap."]}, "run_times": {"this_property": ["r²SCAN single point with electric field gradients, 2 runs (12 atoms): 18 s (360 k-points) and 28 s (686 k-points) on 16 vCPUs (AMD EPYC).", "r²SCAN single point (12 atoms, 360 k-points): 22 s on 16 vCPUs (AMD EPYC).", "Together these used 18 vCPU-minutes."]}}